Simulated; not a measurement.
{"formula": "Nb2WRh9", "space_group": "P4/mmm", "property": "optical response and colour of a metal", "method": {"name": "r²SCAN", "program": "dft", "known_error": "In our tests on 21 metals, its reflectance near 633 nm missed the measured one by 4 percentage points in the median, but by 19 to 28 in copper, TiN and AuAl₂, and in an earlier test by 38 in VN."}, "notes": ["The spectrum is that of independent particles, without local fields or spin–orbit coupling. The free electrons' damping isn't calculated, but taken as 0.1 eV. The transitions between bands are smeared by 0.1 eV, and their lifetimes, which would smooth peaks and dips, are left out.", "A reflectance is a flat surface's at normal incidence, and the colour is that of its mirror reflection in daylight. They and ε are means over polarisations. The film is free-standing and has that mean ε, and the sunlight is AM1.5G. The sphere is far smaller than the wavelength, and a value for a range is a mean over photon energy. The dip is the lowest clear local minimum from 390 to 750 nm, and its place is only rough.", "The lowest plasmon is taken as the first energy at which ε₁ rises through zero with an ε₂ under 2, or under 5 if that zero is sharp. The strongest peak of energy loss can lie far higher. Over 8 eV ε₁ often grazes zero, so the plasmon can be many eV wide, and another zero could have counted. Its energy hasn't been tested against measurement."], "values": {"unscreened_plasma_energy_of_free_electrons_eV": 5.36, "least_unscreened_plasma_energy_over_polarisations_eV": 5.19, "polarisation_of_plasmon_and_onset": "none, as they are those of the mean ε", "lowest_plasmon_eV": 9.76, "interband_onset_eV": null, "reflectance_percent": {"450 nm": 69, "550 nm": 66, "633 nm": 63, "650 nm": 64}, "permittivity_at_633_nm": {"ε1": 8.1, "ε2": 44}, "dip_in_reflectance": {"wavelength_nm": 620, "reflectance_percent": 63}, "interband_ε2": {"0.5 eV": 14, "0.75 eV": 37, "1 eV": 46, "1.25 eV": 38, "1.5 eV": 53, "2 eV": 44, "3 eV": 35, "5 eV": 8.5}, "colour_CIELAB": {"L*": 85, "a*": -1, "b*": -3, "C*": 3}, "sunlight_absorbed_by_an_opaque_piece_percent": 34, "daylight_through_a_10_nm_film_percent": 7, "width_of_hyperbolic_range_eV": 0.0, "absorption_of_a_small_sphere_in_water_um2_per_um3": {"400 to 700 nm": 5.7, "700 to 1350 nm": 2.3}, "mean_interband_ε2_from_800_to_2500_nm": 39}, "structure": {"cell": {"a": 3.855, "c": 11.572}, "sites": [["Nb", "2g", 0, 0, 0.3345], ["W", "1a", 0, 0, 0], ["Rh", "1c", 0.5, 0.5, 0], ["Rh", "2e", 0, 0.5, 0.5], ["Rh", "2h", 0.5, 0.5, 0.3315], ["Rh", "4i", 0, 0.5, 0.1622]], "relaxed_in": "r²SCAN", "starting_structure": "a calculated one from the Alexandria database"}, "ground_state": {"method": "r²SCAN", "program": "dft", "energy_above_hull_meV_per_atom": 13, "magnetic_order": "none"}, "notes_on_the_results": {"notes": ["The free electrons' plasma energy is 5.36 eV (5.4 across c and 5.2 along c). The mean ε₁ first rises through zero at 0.65 eV, but with an ε₂ of 35 that is too damped to count as a plasmon. The lowest zero that is sharp, or has little loss, is the plasmon at 9.76 eV.", "Up to 8 eV, the mean ε₂ of the transitions between bands has local peaks of 47 at 1.0 eV, 59 at 1.6 eV and 52 at 2.4 eV. It is already over 1 at 0.3 eV, the lowest energy that is looked at, so no onset is given. A clear window, in which it stays under 1 just above the plasmon, is looked for only where the plasmon lies under 5 eV.", "The absorption of a small sphere of it in water has no strong, clear peak between 0.5 and 5 eV, but rises to 34 μm² per μm³ by 5 eV. The sphere's plasmon needs ε₁ near −3.5 and a small ε₂."]}, "run_times": {"this_property": ["r²SCAN single point with independent-particle optics (12 atoms, 384 k-points, 192-point k-mesh for the optics, 213 bands, k·p interpolation between the k-points): 3.8 min on 4 vCPUs (Intel Xeon)."]}}